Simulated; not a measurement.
{"material": "amorphous Nb₀.₉Sm₀.₁O₁.₇₅N₀.₄₄ on monolayer WSe₂", "family": "amorphous insulators on monolayer channels", "design": {"channel": "WSe2", "host": "Nb", "guest": "Sm", "share": 0.1, "nitrogen": 0.2}, "what": "one cell of amorphous Nb₀.₉Sm₀.₁O₁.₇₅N₀.₄₄", "formula": "Nb29Sm3N14O56", "method": "Quenched from the melt with the learned potential PET-MAD, which also gave the vibrations, and relaxed with its cell in r²SCAN (our DFT code). The gap with vibrations is from one snapshot, so its difference from the gap at rest is noisy. A gap is at Γ. It passes over one filled level for every 20 anions, and up to as many empty ones that are spread over fewer than ten atoms. The optical permittivity is from r²SCAN in VASP.", "check_against_measurements": {"summary": "This method failed its check, against 20 barriers for holes by photoemission on MoS₂ and WS₂ of one or more layers. A change of insulator was 1.31 eV off (root mean square), where 0.5 was allowed and predicting no change gives 1.28. The values were 1.0 eV off, and the worst, one each of TiO₂ and ZnO, 2.5 eV. Three changes of channel on silica were 0.95 eV off, against 0.57. Six conduction edges by internal photoemission were from 0.4 eV too low to 1.4 eV too high. These figures are from before hydrogen was tethered to the anions in the melt. The channel's gap, which the barrier for electrons subtracts, is unchecked, as are the density, the permittivity and the bonds.", "properties": {}}, "known_limit": "Where our DFT code holds a lanthanide's 4f shell in the core, it uses pslibrary's PAW files with an added f projector. That projector was set by agreement with VASP, so a repeat in VASP isn't wholly independent.", "caveats": ["The learned potential treated Sm as Y. DFT has Sm with its 4f shell in the core, so the edges leave out any 4f levels.", "By our own rule, a cell is partly crystallised if its cations' strongest Bragg peak is over half a perfect crystal's. Glassy ones have 0.15 to 0.4 of it, and some lie between.", "The hybrid's gaps of these glasses can miss those of real films by about 2 eV either way. Silica's is 9.9 eV against a measured 8.9 (Afanas'ev and Stesmans, 2000)."], "quench_ps": 14.1, "partly_crystallised": false, "gap_ev": {"r2scan": 2.803, "hse06": 3.651, "dielectric_dependent_pbe0": 4.076, "dielectric_dependent_pbe0_with_vibrations": 3.713}, "cations": {"Nb": {"anions_around": 5.379, "median_bond_angstrom": 1.977}, "Sm": {"anions_around": 6.333, "median_bond_angstrom": 2.353}}, "largest_force_left_ev_angstrom": 0.046, "structure_from_learned_potential": {"lattice_angstrom": [[11.761, 0.0, 0.0], [0.0, 11.761, 0.0], [0.0, 0.0, 11.761]], "sites_fractional": [["Nb", 0.8862, 0.1723, 0.6159], ["Nb", 0.8161, 0.7752, 0.2223], ["O", 0.4773, 0.4829, 0.3266], ["O", 0.5985, 0.258, 0.7025], ["Nb", 0.0397, 0.1719, 0.8422], ["O", 0.1053, 0.4779, 0.5737], ["O", 0.7729, 0.2227, 0.5143], ["Nb", 0.9496, 0.9113, 0.6302], ["O", 0.0773, 0.9904, 0.2462], ["O", 0.457, 0.6641, 0.7759], ["Nb", 0.2318, 0.8298, 0.54], ["N", 0.8081, 0.6988, 0.8938], ["O", 0.6865, 0.6326, 0.6722], ["Sm", 0.4131, 0.988, 0.7021], ["Nb", 0.1126, 0.3482, 0.4745], ["Nb", 0.5388, 0.24, 0.8653], ["O", 0.4962, 0.3877, 0.9017], ["O", 0.8399, 0.8741, 0.7405], ["O", 0.1002, 0.8649, 0.6377], ["N", 0.2446, 0.7439, 0.9151], ["Nb", 0.2967, 0.1343, 0.4911], ["O", 0.1111, 0.5679, 0.0298], ["O", 0.9848, 0.0606, 0.716], ["O", 0.2021, 0.6725, 0.2534], ["N", 0.8788, 0.2395, 0.7668], ["O", 0.1007, 0.2193, 0.1653], ["O", 0.4161, 0.6911, 0.2043], ["N", 0.7337, 0.395, 0.2818], ["Nb", 0.226, 0.6558, 0.0744], ["O", 0.3622, 0.4641, 0.6233], ["Nb", 0.047, 0.1372, 0.2794], ["Nb", 0.988, 0.6302, 0.5413], ["N", 0.8984, 0.0214, 0.5176], ["Nb", 0.511, 0.0513, 0.3086], ["Nb", 0.2661, 0.5588, 0.5433], ["O", 0.2741, 0.323, 0.0055], ["O", 0.3618, 0.5747, 0.9818], ["O", 0.1132, 0.0574, 0.9152], ["N", 0.2892, 0.4896, 0.1616], ["Nb", 0.3126, 0.6297, 0.8215], ["Nb", 0.8004, 0.5997, 0.7732], ["O", 0.4595, 0.165, 0.9797], ["O", 0.7879, 0.9068, 0.3238], ["O", 0.3854, 0.8383, 0.5962], ["Nb", 0.5809, 0.3533, 0.2826], ["O", 0.8821, 0.1399, 0.2962], ["N", 0.6644, 0.7643, 0.175], ["O", 0.1462, 0.2649, 0.7743], ["O", 0.385, 0.2336, 0.769], ["O", 0.3679, 0.6515, 0.4655], ["Nb", 0.3899, 0.418, 0.0338], ["O", 0.5799, 0.1974, 0.2541], ["Nb", 0.8301, 0.3093, 0.8977], ["Nb", 0.7906, 0.0466, 0.3941], ["O", 0.588, 0.8727, 0.6946], ["O", 0.8344, 0.618, 0.246], ["Nb", 0.6836, 0.9722, 0.7746], ["O", 0.9819, 0.7797, 0.3025], ["N", 0.252, 0.2825, 0.5582], ["Nb", 0.8722, 0.8392, 0.9274], ["O", 0.9143, 0.7719, 0.5428], ["O", 0.5067, 0.8869, 0.3282], ["O", 0.452, 0.1269, 0.5729], ["O", 0.9384, 0.4335, 0.1454], ["O", 0.9409, 0.5954, 0.6933], ["O", 0.5089, 0.3804, 0.1353], ["O", 0.0249, 0.8579, 0.8971], ["Nb", 0.2839, 0.3367, 0.7171], ["Sm", 0.1043, 0.3801, 0.0738], ["Nb", 0.6031, 0.2014, 0.5519], ["O", 0.5607, 0.3118, 0.4537], ["O", 0.5536, 0.0559, 0.8189], ["N", 0.3698, 0.1076, 0.3522], ["O", 0.2552, 0.012, 0.5847], ["O", 0.8846, 0.831, 0.0896], ["N", 0.1508, 0.8116, 0.0986], ["N", 0.2786, 0.9909, 0.0706], ["O", 0.0147, 0.3611, 0.3485], ["O", 0.1337, 0.6833, 0.4931], ["O", 0.2373, 0.4714, 0.4017], ["Nb", 0.4148, 0.0007, 0.0044], ["Nb", 0.3451, 0.5628, 0.2897], ["Nb", 0.1848, 0.8978, 0.9605], ["O", 0.1422, 0.1746, 0.4073], ["N", 0.2203, 0.8729, 0.3943], ["O", 0.5181, 0.001, 0.1509], ["O", 0.4754, 0.8444, 0.0206], ["O", 0.7353, 0.0778, 0.6742], ["N", 0.6337, 0.0681, 0.4328], ["O", 0.6912, 0.2353, 0.9325], ["Nb", 0.5163, 0.8183, 0.1768], ["Nb", 0.125, 0.8216, 0.2657], ["N", 0.9748, 0.2695, 0.962], ["O", 0.0024, 0.267, 0.564], ["Nb", 0.8771, 0.4639, 0.2825], ["O", 0.7578, 0.9581, 0.9201], ["Sm", 0.524, 0.7131, 0.619], ["O", 0.3301, 0.9553, 0.8628], ["O", 0.9137, 0.5421, 0.4407], ["O", 0.7922, 0.4587, 0.8517], ["O", 0.2588, 0.4695, 0.8114], ["O", 0.2456, 0.6662, 0.673]]}, "structure_after_r2scan": {"lattice_angstrom": [[11.592, 0.245, -0.346], [0.245, 11.487, -0.112], [-0.346, -0.112, 12.225]], "sites_fractional": [["Nb", 0.8812, 0.1799, 0.599], ["Nb", 0.806, 0.7787, 0.2379], ["O", 0.4691, 0.4678, 0.3255], ["O", 0.5882, 0.2737, 0.7048], ["Nb", 0.043, 0.1717, 0.8192], ["O", 0.1282, 0.4792, 0.5909], ["O", 0.7607, 0.2247, 0.4959], ["Nb", 0.9485, 0.9143, 0.6], ["O", 0.0742, 0.9987, 0.2538], ["O", 0.4732, 0.6648, 0.8173], ["Nb", 0.2383, 0.8348, 0.535], ["N", 0.814, 0.7296, 0.871], ["O", 0.6936, 0.6186, 0.6722], ["Sm", 0.4043, 0.0004, 0.7167], ["Nb", 0.1028, 0.356, 0.4701], ["Nb", 0.5436, 0.2408, 0.8592], ["O", 0.4874, 0.384, 0.9155], ["O", 0.8396, 0.8848, 0.6993], ["O", 0.1031, 0.8668, 0.6259], ["N", 0.2402, 0.7439, 0.9196], ["Nb", 0.2893, 0.1368, 0.4845], ["O", 0.1043, 0.5798, 0.0356], ["O", 0.9836, 0.0655, 0.6943], ["O", 0.1904, 0.6663, 0.2507], ["N", 0.8749, 0.2524, 0.7464], ["O", 0.0783, 0.2102, 0.1517], ["O", 0.3993, 0.6739, 0.2036], ["N", 0.726, 0.3987, 0.2908], ["Nb", 0.229, 0.6568, 0.0807], ["O", 0.38, 0.449, 0.629], ["Nb", 0.0319, 0.1533, 0.2746], ["Nb", 0.0035, 0.622, 0.5445], ["N", 0.8947, 0.0323, 0.4958], ["Nb", 0.5079, 0.0368, 0.3236], ["Nb", 0.2814, 0.5518, 0.55], ["O", 0.2679, 0.3095, 0.0002], ["O", 0.3548, 0.561, 0.9937], ["O", 0.1336, 0.0549, 0.8826], ["N", 0.2823, 0.47, 0.1643], ["Nb", 0.3257, 0.6285, 0.8409], ["Nb", 0.8172, 0.6088, 0.7687], ["O", 0.4776, 0.1535, 0.9698], ["O", 0.7699, 0.9254, 0.3139], ["O", 0.3918, 0.8483, 0.5961], ["Nb", 0.5836, 0.3349, 0.2952], ["O", 0.8698, 0.1545, 0.2868], ["N", 0.6532, 0.7444, 0.1967], ["O", 0.1387, 0.2706, 0.756], ["O", 0.3777, 0.2265, 0.7708], ["O", 0.3766, 0.6419, 0.4737], ["Nb", 0.387, 0.3952, 0.0431], ["O", 0.6266, 0.169, 0.2821], ["Nb", 0.8353, 0.3156, 0.8794], ["Nb", 0.7664, 0.074, 0.3822], ["O", 0.5904, 0.8686, 0.704], ["O", 0.8388, 0.6222, 0.2866], ["Nb", 0.6974, 0.974, 0.7523], ["O", 0.9799, 0.7918, 0.292], ["N", 0.2425, 0.286, 0.555], ["Nb", 0.8715, 0.8543, 0.9512], ["O", 0.9209, 0.7635, 0.5204], ["O", 0.4814, 0.8746, 0.3326], ["O", 0.4432, 0.1326, 0.5781], ["O", 0.918, 0.4414, 0.1452], ["O", 0.9541, 0.6042, 0.6887], ["O", 0.4973, 0.3368, 0.1515], ["O", 0.0224, 0.8792, 0.9286], ["Nb", 0.2789, 0.3401, 0.7128], ["Sm", 0.0967, 0.382, 0.0757], ["Nb", 0.5922, 0.197, 0.5627], ["O", 0.5543, 0.3041, 0.4561], ["O", 0.5697, 0.0702, 0.7988], ["N", 0.3732, 0.1198, 0.3559], ["O", 0.2475, 0.0175, 0.5756], ["O", 0.8526, 0.8255, 0.0992], ["N", 0.1704, 0.8228, 0.1053], ["N", 0.2805, 0.0127, 0.0687], ["O", 0.0154, 0.3447, 0.3266], ["O", 0.1467, 0.681, 0.5076], ["O", 0.2283, 0.4722, 0.4047], ["Nb", 0.4234, 0.0032, 0.0206], ["Nb", 0.3289, 0.547, 0.2926], ["Nb", 0.1943, 0.9076, 0.965], ["O", 0.1392, 0.1841, 0.4022], ["N", 0.2236, 0.8674, 0.3918], ["O", 0.519, 0.9932, 0.1668], ["O", 0.4636, 0.8314, 0.0401], ["O", 0.727, 0.0928, 0.6535], ["N", 0.6201, 0.0524, 0.4527], ["O", 0.6988, 0.2462, 0.9212], ["Nb", 0.501, 0.8014, 0.1884], ["Nb", 0.1244, 0.8298, 0.2606], ["N", 0.9817, 0.2654, 0.9414], ["O", 0.9897, 0.2813, 0.5479], ["Nb", 0.8756, 0.4598, 0.2835], ["O", 0.7758, 0.9811, 0.8967], ["Sm", 0.5089, 0.6942, 0.6448], ["O", 0.3471, 0.9458, 0.8804], ["O", 0.9568, 0.5073, 0.4461], ["O", 0.8171, 0.4785, 0.8607], ["O", 0.2627, 0.4719, 0.8065], ["O", 0.2908, 0.6619, 0.6782]]}, "run_times": ["r²SCAN and HSE06 on the channel in our DFT code, 2 runs (3 to 12 atoms): 24 to 45 s each on 16 vCPUs (AMD EPYC, Intel Xeon).", "melt, quench and vibrations of the glass with PET-MAD, 6 runs (102 atoms): 1,970 to 2,601 s each on 4 vCPUs (AMD EPYC).", "r²SCAN relaxation of the glass in our DFT code, 5 runs (102 atoms): 301 to 576 s each on 16 vCPUs (AMD EPYC).", "levels of the glass in our DFT code, once with HSE06 and twice with dielectric-dependent PBE0, 5 runs (102 atoms): 281 to 441 s each on 16 vCPUs (AMD EPYC, Intel Xeon).", "r²SCAN relaxation of the glass in our DFT code, with no result: 318 s on 16 vCPUs (AMD EPYC).", "melt and quench of the film with PET-MAD, 16 runs (132 atoms): 1,771 to 2,637 s each on 4 vCPUs (AMD EPYC).", "relaxation of the sheet on the film with PET-MAD and D3, 16 runs (168 atoms): 226 to 807 s each on 4 vCPUs (AMD EPYC, Intel Xeon).", "r²SCAN+rVV10 relaxation of the stack in our DFT code, 16 runs (168 atoms): 99 to 246 s each on 16 vCPUs (AMD EPYC, Intel Xeon)."]}